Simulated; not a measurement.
{"material": "Hf0.5Zr0.5O2 with Mg on 9.38% of the cation sites and compensating vacancies on 4.69% of the O sites, stress-free", "wanted": "its permittivity, stiffness and piezoelectric constants", "series": ["Hf0.5Zr0.5O2 with 3 X on cation sites and 3 anion vacancies, in a cell of 32 formula units, stress-free: the element X changes", "Hf0.5Zr0.5O2 with n Mg on cation sites and n anion vacancies, in a cell of 32 formula units, stress-free: the number n changes", "Fluorite oxides with 3 Mg on cation sites and 3 anion vacancies, in a cell of 32 formula units, stress-free: the host changes"], "method": "Plane-wave PAW DFT in our DFT code, at 0 K, in a neutral periodic cell of 32 formula units, Zr15Hf14Mg3O61, with a smooth cutoff centred at 570 eV (510 in HSE06). Structures were searched with the learned potential PET-MAD, and relaxed on the forces of r²SCAN+rVV10. The cations are in one fixed quasi-random arrangement. Vacancies and guest anions are on the lowest sites that a search of each stress-free phase found. The search for the tetragonal phase leans against forms in which Hf and Zr lose their eighth bond, so such a form can lie lower. The cell's edges are relaxed and its angles held, but for the monoclinic one. Values in r²SCAN, PBEsol, LDA and HSE06 are each relaxed again in that functional, on its own lattice. Gaps are between the last filled and the first empty level on four k-points that include Γ, after a search for lower electronic states. Optical permittivities and Born charges are by perturbation theory, on k-points that our DFT code refines. The ions' harmonic response, the stiffness and the Berry phases are by finite differences on the k-point (¼, ¼, ¼), and in HSE06 on those four points.", "definitions": "Permittivities are relative and at fixed strain, stiffnesses are at fixed field, and piezoelectric constants are the proper ones. All are those of one domain, with no part from moving walls, hopping defects or a change of phase. Axes 1, 2 and 3 are x, y and z, which lie along or near each cell's a, b and c. In the polar phase a is the long axis, and c points along the polarisation as counted from the fluorite structure. The tetragonal phase has a cell like the fluorite's, and its fourfold axis is that of its largest shift, which is usually a. d33f is along c, with the plane across it clamped. A mean is a third of the trace. The effective polar frequency is that at which one vibration with all the Born charges' strength would give the ions' part of the permittivity. The shifts are means along axis 3, for a field or a strain along it, and linearity is tested only there. Coordinations are Hoppe's effective ones.", "known_errors": ["Mean errors of r²SCAN+rVV10 against measurements at room temperature, with marks that were set beforehand: monoclinic and polar fluorites' static permittivity, 17% on 4 values (mark 25%); bulk yttria-stabilised zirconia's static permittivity, 21% on 4 values (mark 20%) and 44% on 1 change with doping, which misses; doped tetragonal and cubic films' static permittivity, 41% on 6 values (mark 25%), which misses; yttria-stabilised zirconia's optical permittivity, 9% on 1 value (mark 10%).", "For HfO2 and its alloys alone, the sizes were off by these amounts: static permittivity −31 to +145% (8 values).", "For ZrO2 and its alloys alone, the sizes were off by these amounts: static permittivity −11 to +27% (6 values); optical permittivity +9% (1 value).", "Laboratories differ by up to about half on these permittivities. Stiffnesses, piezoelectric constants, strained films and uncompensated vacancies weren't checked against measurements.", "Against denser k-meshes, in one or two doped cells, the semilocal permittivities, stiffnesses and e33 moved by 0.2% at most, and the shears' e by under 2%, but the one k-point splits tetragonal HfO2's two equal principal values by up to 6%.", "In 16 polar cells VASP, along our DFT code's patterns of shifts, differed on average by 2.9% in the ions' part of ε33, 3.7% in e33 and 0.6% in C33.", "In 3 doped hafnias, the standard deviation between two or three quasi-random arrangements was 0 to 2% in the monoclinic phase's mean static permittivity, 1 to 5% in the polar one's, 18 to 39% in the tetragonal one's and 7 to 43% in e33.", "In 5 doped zirconias, the standard deviation between two or three quasi-random arrangements was 0 to 1% in the monoclinic phase's mean static permittivity, 1 to 10% in the polar one's, 2 to 7% in the tetragonal one's and 3 to 32% in e33."], "doubts": ["Some of these results are doubtful; see the notes after them."], "phases": {"polar orthorhombic (Pca2₁)": {"mean_static_permittivity": {"r²SCAN+rVV10": 24.9, "r²SCAN": 25.1, "PBEsol": 26.5, "LDA": 36.7, "HSE06": 24.6}, "static_permittivity_11_22_33": {"r²SCAN+rVV10": [20.0, 24.5, 30.3], "r²SCAN": [20.3, 25.2, 29.9], "PBEsol": [21.5, 26.4, 31.5], "LDA": [22.8, 27.2, 60.0], "HSE06": [19.7, 24.3, 29.8]}, "mean_optical_permittivity": {"r²SCAN+rVV10": 4.69, "r²SCAN": 4.66, "PBEsol": 5.1, "LDA": 5.1, "HSE06": 4.36}, "e33_C_per_m2": {"r²SCAN+rVV10": -0.86, "r²SCAN": -0.73, "PBEsol": -0.84, "HSE06": -0.56}, "e31_C_per_m2": {"r²SCAN+rVV10": 0.2, "r²SCAN": -0.15, "PBEsol": 0.33, "HSE06": 0.08}, "e32_C_per_m2": {"r²SCAN+rVV10": -0.96, "r²SCAN": -0.91, "PBEsol": -0.94, "HSE06": -0.79}, "e15_C_per_m2": {"r²SCAN+rVV10": 0.21, "r²SCAN": 0.15, "PBEsol": 0.27, "HSE06": 0.2}, "e24_C_per_m2": {"r²SCAN+rVV10": 0.89, "r²SCAN": 0.89, "PBEsol": 0.96, "HSE06": 0.89}, "d33_pm_per_V": {"r²SCAN+rVV10": -1.9, "r²SCAN": -1.3, "PBEsol": -2.1, "HSE06": -0.9}, "d31_pm_per_V": {"r²SCAN+rVV10": 3.3, "r²SCAN": 1.6, "PBEsol": 4.6, "HSE06": 2.7}, "d32_pm_per_V": {"r²SCAN+rVV10": -3.0, "r²SCAN": -2.5, "PBEsol": -3.5, "HSE06": -2.5}, "d15_pm_per_V": {"r²SCAN+rVV10": 4.2, "r²SCAN": 3.1, "PBEsol": 6.4, "HSE06": 4.6}, "d24_pm_per_V": {"r²SCAN+rVV10": 14.9, "r²SCAN": 15.3, "PBEsol": 18.7, "HSE06": 16.0}, "d33f_pm_per_V": {"r²SCAN+rVV10": -2.03, "r²SCAN": -1.76, "PBEsol": -2.04, "HSE06": -1.16}, "C11_C22_C33_GPa": {"r²SCAN+rVV10": [324, 374, 370], "r²SCAN": [313, 369, 368], "PBEsol": [307, 355, 353], "HSE06": [306, 376, 375]}, "C23_C13_C12_GPa": {"r²SCAN+rVV10": [123, 102, 132], "r²SCAN": [120, 96, 124], "PBEsol": [119, 101, 128], "HSE06": [119, 91, 121]}, "C44_C55_C66_GPa": {"r²SCAN+rVV10": [67, 61, 89], "r²SCAN": [65, 59, 86], "PBEsol": [60, 55, 83], "HSE06": [64, 56, 84]}, "Hill_bulk_and_shear_moduli_GPa": {"r²SCAN+rVV10": [195, 86], "r²SCAN": [189, 84], "PBEsol": [187, 79], "HSE06": [187, 83]}, "gap_eV": {"r²SCAN+rVV10": 4.12, "r²SCAN": 4.16, "PBEsol": 3.62, "LDA": 3.63, "HSE06": 5.28}, "lattice_constants_A": {"r²SCAN+rVV10": [5.2, 5.044, 5.069], "r²SCAN": [5.218, 5.055, 5.083], "PBEsol": [5.194, 5.039, 5.064], "LDA": [5.142, 5.002, 5.023], "HSE06": [5.209, 5.05, 5.077]}, "no_value": {"LDA": "It's unstable against some strain, so nothing that rests on its stiffness is given."}, "what_explains_them_in_r²SCAN+rVV10": {"volume_per_cation_site_A3": 33.23, "density_g_per_cm3": 7.676, "by_element": {"Mg": {"coordination": 5.2, "bond_A": 2.09, "bader_charge_e": 1.77, "mean_born_charge_e": 2.28, "shift_against_O_pm_per_MV_per_cm": 1.23, "shift_against_O_pm_per_percent_of_strain": -0.84}, "Hf": {"coordination": 6.3, "bond_A": 2.115, "bader_charge_e": 2.71, "mean_born_charge_e": 5.11, "shift_against_O_pm_per_MV_per_cm": 1.2, "shift_against_O_pm_per_percent_of_strain": -0.72}, "Zr": {"coordination": 6.6, "bond_A": 2.139, "bader_charge_e": 2.69, "mean_born_charge_e": 5.28, "shift_against_O_pm_per_MV_per_cm": 1.11, "shift_against_O_pm_per_percent_of_strain": -0.7}, "O": {"coordination": 3.4, "bond_A": 2.125, "bader_charge_e": -1.37, "mean_born_charge_e": -2.58}}, "largest_shear_stress_that_the_held_shape_leaves_GPa": 1.4, "anions'_mean_polar_shift_A": 0.224, "vacancies'_and_guest_anions'_sites": [{"what": "anion vacancy", "bonded_sites": ["Hf", "Hf", "Mg"], "nearest_dopant_A": 2.2, "nearest_vacancy_A": 2.8}, {"what": "anion vacancy", "bonded_sites": ["Hf", "Mg", "Zr"], "nearest_dopant_A": 2.0, "nearest_vacancy_A": 3.0}, {"what": "anion vacancy", "bonded_sites": ["Hf", "Hf", "Mg", "Mg"], "nearest_dopant_A": 2.1, "nearest_vacancy_A": 2.8}], "effective_polar_frequency_per_cm": 283, "ions'_part_of_the_permittivity_33": {"linear": 25.6, "between fields of ±1 MV/cm": 26.1}, "with_the_ions_clamped": {"e33_C_per_m2": 0.5, "C33_GPa": 431}, "ions'_part_of_e33_C_per_m2": {"linear": -1.36, "between strains of ±0.5%": -1.36}}}, "tetragonal (P4₂/nmc)": {"mean_static_permittivity": {"r²SCAN+rVV10": 32.0, "r²SCAN": 35.8, "PBEsol": 34.6, "LDA": 31.7, "HSE06": 36.0}, "static_permittivity's_principal_values": {"r²SCAN+rVV10": [20.2, 36.2, 39.5], "r²SCAN": [20.5, 38.5, 48.4], "PBEsol": [21.6, 39.3, 43.0], "LDA": [21.0, 35.9, 38.3], "HSE06": [20.2, 35.6, 52.1]}, "mean_optical_permittivity": {"r²SCAN+rVV10": 4.74, "r²SCAN": 4.71, "PBEsol": 5.15, "LDA": 5.15, "HSE06": 4.41}, "Hill_bulk_and_shear_moduli_GPa": {"r²SCAN+rVV10": [202, 75]}, "gap_eV": {"r²SCAN+rVV10": 4.33, "r²SCAN": 4.36, "PBEsol": 3.82, "LDA": 3.81, "HSE06": 5.56}, "lattice_constants_A": {"r²SCAN+rVV10": [5.059, 5.061, 5.111], "r²SCAN": [5.072, 5.073, 5.13], "PBEsol": [5.055, 5.056, 5.102], "LDA": [5.013, 5.015, 5.051], "HSE06": [5.065, 5.064, 5.121]}, "share_of_Hf_and_Zr_with_eight_bonds_of_those_that_vacancies_allow": {"r²SCAN+rVV10": 0.88, "r²SCAN": 0.77, "PBEsol": 0.88, "LDA": 0.99, "HSE06": 0.94}, "what_explains_them_in_r²SCAN+rVV10": {"volume_per_cation_site_A3": 32.72, "density_g_per_cm3": 7.796, "by_element": {"Mg": {"coordination": 5.6, "bond_A": 2.123, "bader_charge_e": 1.77, "mean_born_charge_e": 2.29, "shift_against_O_pm_per_MV_per_cm": 0.66}, "Hf": {"coordination": 6.7, "bond_A": 2.129, "bader_charge_e": 2.72, "mean_born_charge_e": 5.15, "shift_against_O_pm_per_MV_per_cm": 0.62}, "Zr": {"coordination": 6.8, "bond_A": 2.157, "bader_charge_e": 2.69, "mean_born_charge_e": 5.27, "shift_against_O_pm_per_MV_per_cm": 0.58}, "O": {"coordination": 3.5, "bond_A": 2.144, "bader_charge_e": -1.37, "mean_born_charge_e": -2.59}}, "largest_shear_stress_that_the_held_shape_leaves_GPa": 0.6, "anions'_mean_tetragonal_shift_along_a_b_c_A": [0.02, 0.0, 0.2], "vacancies'_and_guest_anions'_sites": [{"what": "anion vacancy", "bonded_sites": ["Hf", "Hf", "Zr", "Zr"], "nearest_dopant_A": 4.0, "nearest_vacancy_A": 5.2}, {"what": "anion vacancy", "bonded_sites": ["Hf", "Hf", "Mg", "Zr"], "nearest_dopant_A": 2.1, "nearest_vacancy_A": 5.2}, {"what": "anion vacancy", "bonded_sites": ["Hf", "Hf", "Mg", "Zr"], "nearest_dopant_A": 2.1, "nearest_vacancy_A": 5.7}], "effective_polar_frequency_per_cm": 244, "ions'_part_of_the_permittivity_33": {"linear": 15.8, "between fields of ±1 MV/cm": 15.8}}}, "monoclinic (P2₁/c)": {"mean_static_permittivity": {"r²SCAN+rVV10": 17.4, "r²SCAN": 17.7, "PBEsol": 18.2, "LDA": 17.3, "HSE06": 17.2}, "static_permittivity's_principal_values": {"r²SCAN+rVV10": [15.3, 18.1, 18.8], "r²SCAN": [15.5, 18.6, 19.1], "PBEsol": [15.9, 19.0, 19.7], "LDA": [15.2, 18.0, 18.7], "HSE06": [15.1, 17.9, 18.5]}, "mean_optical_permittivity": {"r²SCAN+rVV10": 4.51, "r²SCAN": 4.49, "PBEsol": 4.89, "LDA": 4.9, "HSE06": 4.2}, "Hill_bulk_and_shear_moduli_GPa": {"r²SCAN+rVV10": [191, 88]}, "gap_eV": {"r²SCAN+rVV10": 4.14, "r²SCAN": 4.17, "PBEsol": 3.65, "LDA": 3.63, "HSE06": 5.28}, "lattice_constants_A": {"r²SCAN+rVV10": [5.284, 5.13, 5.143], "r²SCAN": [5.301, 5.146, 5.155], "PBEsol": [5.279, 5.128, 5.144], "LDA": [5.233, 5.085, 5.103], "HSE06": [5.293, 5.146, 5.146]}, "what_explains_them_in_r²SCAN+rVV10": {"angles_deg": [90.0, 90.0, 99.1], "volume_per_cation_site_A3": 34.41, "density_g_per_cm3": 7.413, "by_element": {"Mg": {"coordination": 5.7, "bond_A": 2.111, "bader_charge_e": 1.77, "mean_born_charge_e": 2.24, "shift_against_O_pm_per_MV_per_cm": 0.59}, "Hf": {"coordination": 6.5, "bond_A": 2.112, "bader_charge_e": 2.71, "mean_born_charge_e": 5.04, "shift_against_O_pm_per_MV_per_cm": 0.51}, "Zr": {"coordination": 6.5, "bond_A": 2.134, "bader_charge_e": 2.68, "mean_born_charge_e": 5.15, "shift_against_O_pm_per_MV_per_cm": 0.54}, "O": {"coordination": 3.4, "bond_A": 2.124, "bader_charge_e": -1.37, "mean_born_charge_e": -2.53}}, "largest_shear_stress_that_the_held_shape_leaves_GPa": 0.6, "vacancies'_and_guest_anions'_sites": [{"what": "anion vacancy", "bonded_sites": ["Hf", "Mg", "Zr"], "nearest_dopant_A": 2.0, "nearest_vacancy_A": 6.2}, {"what": "anion vacancy", "bonded_sites": ["Hf", "Mg", "Zr"], "nearest_dopant_A": 2.0, "nearest_vacancy_A": 3.9}, {"what": "anion vacancy", "bonded_sites": ["Hf", "Hf", "Mg"], "nearest_dopant_A": 2.1, "nearest_vacancy_A": 3.9}], "effective_polar_frequency_per_cm": 346, "ions'_part_of_the_permittivity_33": {"linear": 13.5, "between fields of ±1 MV/cm": 13.5}}}}, "changes": {"from": "Hf0.5Zr0.5O2, stress-free", "the polar phase's mean static permittivity": {"r²SCAN+rVV10": 2.0, "r²SCAN": 1.5, "PBEsol": 2.3, "LDA": 14.0, "HSE06": 1.9, "methods_agree_on_the_sign": "yes"}, "the polar phase's e33, in C/m²": {"r²SCAN+rVV10": 0.66, "r²SCAN": 0.64, "PBEsol": 0.6, "HSE06": 0.79, "methods_agree_on_the_sign": "yes"}, "the polar phase's d33 with its plane clamped, in pm/V": {"r²SCAN+rVV10": 1.85, "r²SCAN": 1.72, "PBEsol": 1.78, "HSE06": 2.16, "methods_agree_on_the_sign": "yes"}, "the tetragonal phase's mean static permittivity": {"r²SCAN+rVV10": -28.2, "r²SCAN": -41.5, "PBEsol": -28.8, "LDA": -14.5, "HSE06": -26.9, "methods_agree_on_the_sign": "yes"}, "the monoclinic phase's mean static permittivity": {"r²SCAN+rVV10": -1.1, "r²SCAN": -1.1, "PBEsol": -1.2, "LDA": -1.2, "HSE06": -0.9, "methods_agree_on_the_sign": "yes"}}, "r²SCAN+rVV10_structure_of_the_polar_phase": {"cell_A": [[10.4, 0.0, 0.0], [0.0, 10.087, 0.0], [0.0, 0.0, 10.137]], "fractional_positions": {"Mg": "0.9798 0.0029 0.9862; 0.7656 0.4889 0.7582; 0.4686 0.4919 0.4833", "Hf": "0.9841 0.9912 0.5064; 0.0165 0.7607 0.2545; 0.9980 0.4839 0.4941; 0.0126 0.2630 0.7489; 0.7293 0.7729 0.4975; 0.7457 0.2490 0.4848; 0.5032 0.7530 0.7354; 0.5164 0.7555 0.2471; 0.4874 0.4897 0.0031; 0.5064 0.2540 0.7571; 0.2671 0.9890 0.2486; 0.2329 0.7594 0.0036; 0.2310 0.7590 0.5060; 0.2310 0.2537 0.0006", "Zr": "0.0107 0.7597 0.7641; 0.9814 0.4895 0.9999; 0.0188 0.2482 0.2402; 0.7647 0.9901 0.7523; 0.7725 0.9932 0.2449; 0.7539 0.7610 0.0106; 0.7636 0.4921 0.2612; 0.7376 0.2569 0.0012; 0.4904 0.9885 0.9978; 0.4817 0.0021 0.5015; 0.5138 0.2646 0.2552; 0.2571 0.9894 0.7598; 0.2740 0.4930 0.7510; 0.2651 0.4941 0.2462; 0.2391 0.2596 0.4985", "O": "0.8649 0.8668 0.8786; 0.8767 0.8430 0.6258; 0.8676 0.8605 0.3781; 0.8872 0.8549 0.1304; 0.8921 0.6131 0.8442; 0.9171 0.6044 0.3561; 0.8242 0.5961 0.0964; 0.8709 0.3497 0.8740; 0.8645 0.3850 0.6172; 0.8737 0.3555 0.3703; 0.8836 0.3604 0.1256; 0.9298 0.0931 0.8001; 0.8110 0.0807 0.5667; 0.9324 0.0930 0.3313; 0.8222 0.0977 0.0763; 0.6180 0.8539 0.8672; 0.6214 0.8978 0.6187; 0.6166 0.8948 0.3738; 0.6396 0.8941 0.1208; 0.6510 0.6376 0.6379; 0.6733 0.6563 0.3415; 0.5798 0.6539 0.0725; 0.6164 0.3963 0.8593; 0.6213 0.3935 0.3987; 0.6338 0.3944 0.1291; 0.6716 0.1452 0.8335; 0.5756 0.1805 0.5777; 0.6844 0.1614 0.3177; 0.5652 0.1587 0.0742; 0.3641 0.8518 0.8739; 0.3794 0.8643 0.6249; 0.3653 0.8562 0.3777; 0.3910 0.8551 0.1236; 0.4421 0.5932 0.8315; 0.3434 0.6148 0.5892; 0.4290 0.5946 0.3129; 0.3223 0.5908 0.0685; 0.3666 0.3553 0.8772; 0.3945 0.3634 0.6276; 0.3637 0.3584 0.3716; 0.3840 0.3535 0.1235; 0.4296 0.0864 0.8220; 0.3179 0.0958 0.5767; 0.4353 0.0933 0.3240; 0.3197 0.0848 0.0682; 0.1160 0.8941 0.8840; 0.1278 0.8940 0.6301; 0.1150 0.8941 0.3820; 0.1444 0.8782 0.1397; 0.1743 0.6543 0.8298; 0.0623 0.6511 0.5862; 0.1744 0.6505 0.3409; 0.0712 0.6503 0.0854; 0.1158 0.3978 0.8717; 0.1401 0.3960 0.6226; 0.1170 0.3904 0.3696; 0.1356 0.3912 0.1210; 0.1797 0.1649 0.8179; 0.0591 0.1687 0.5653; 0.1865 0.1555 0.3214; 0.0725 0.1547 0.0707"}}, "notes_on_the_results": {"doubts": ["In LDA the polar cell would deform if it were wholly free, so its permittivity is only that of a held cell.", "In r²SCAN the tetragonal cell has distorted with the cell's own period, and only 77% of the Hf and Zr that could have eight bonds keep them. That can halve its permittivity. The other methods are in a less distorted form."]}, "run_times": ["one phase's search with PET-MAD, and its r²SCAN+rVV10 relaxations in our DFT code, 3 runs (93 atoms): 1,290 to 1,890 s each on 4 vCPUs (AMD EPYC).", "one phase's search with PET-MAD, and its r²SCAN+rVV10 relaxations in our DFT code, 3 runs (93 atoms): 2,027 to 6,002 s each on 8 vCPUs (AMD EPYC).", "r²SCAN+rVV10 relaxations and responses to fields and strains, for 3 phases, in our DFT code (93 atoms): 4,161 s on 8 vCPUs (AMD EPYC).", "the phases relaxed again in r²SCAN, in our DFT code, with steps from PET-MAD (93 atoms): 190 s on 4 vCPUs (AMD EPYC).", "r²SCAN relaxations and responses to fields and strains, for 3 phases, in our DFT code (93 atoms): 2,454 s on 8 vCPUs (AMD EPYC).", "the phases relaxed again in PBEsol, in our DFT code, with steps from PET-MAD (93 atoms): 155 s on 4 vCPUs (AMD EPYC).", "PBEsol relaxations and responses to fields and strains, for 3 phases, in our DFT code (93 atoms): 1,663 s on 8 vCPUs (AMD EPYC).", "the phases relaxed again in LDA, in our DFT code, with steps from PET-MAD (93 atoms): 184 s on 4 vCPUs (AMD EPYC).", "LDA relaxations and responses to fields and strains, for 3 phases, in our DFT code (93 atoms): 1,887 s on 8 vCPUs (AMD EPYC).", "HSE06 relaxations and responses to fields and strains, for 3 phases, in our DFT code (93 atoms): 461 s on one H200."]}